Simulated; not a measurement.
{"formula": "BaSrTi2O6", "space_group": "P4/mmm", "property": "spin–orbit splittings at the band edges", "method": {"name": "r²SCAN with spin–orbit coupling", "program": "dft", "known_error": "In our tests on 11 semiconductors with no atom heavier than tellurium, r²SCAN's split-off energies were typically 5% under the measured ones (in Carrier and Wei, arXiv:cond-mat/0403409), while its gaps are usually too narrow, and its spin splittings have had only one test against measurement (Sakano et al., arXiv:1205.3005)."}, "notes": ["The bands, and so the gap, were made self-consistent with spin–orbit coupling, with no atom moved.", "The crystal has an inversion, which with time reversal keeps every level twofold, so no band's spins are split.", "The remaining notes are on the crystal's structure and ground state.", "The gap in r²SCAN is typically 20 to 30% too narrow, by our tests."], "structure": {"cell": {"a": 3.951, "c": 7.899}, "sites": [["Ba", "1a", 0, 0, 0], ["Sr", "1b", 0, 0, 0.5], ["Ti", "2h", 0.5, 0.5, 0.2551], ["O", "1c", 0.5, 0.5, 0], ["O", "1d", 0.5, 0.5, 0.5], ["O", "4i", 0, 0.5, 0.2583]], "relaxed_in": "r²SCAN", "starting_structure": "a calculated one from the Alexandria database"}, "values": {"r²SCAN_gap_without_the_coupling_eV": 2.21, "r²SCAN_gap_with_the_coupling_eV": 2.2, "valence_top_at": "M", "conduction_bottom_at": "Γ", "valence_spin_splitting_meV": 0, "valence_spin_splitting_coefficient_α_eV_Å": 0, "conduction_spin_splitting_meV": 0, "conduction_spin_splitting_coefficient_α_eV_Å": 0}, "measured": ["Measured on Ba0.5Sr0.5TiO3 (alloy, Pm-3m): optical gap 3.2 eV (film, spin-coated at 8000 rpm on Si(100), annealed 850 C, reflectance Tauc plot).", "Measured on Ba0.5Sr0.5TiO3 (alloy, Pm-3m): optical gap 3.05 eV (film, spin-coated at 5500 rpm on Si, annealed at 850 C, Tauc plot from reflectance).", "Measured on Ba0.5Sr0.5TiO3 (alloy, Pm-3m): optical gap 3.2 eV (film, spin-coated at 8000 rpm on Si, annealed at 850 C, Tauc plot from reflectance)."], "ground_state": {"method": "r²SCAN", "program": "dft", "energy_above_hull_meV_per_atom": 5, "magnetic_order": "none"}, "notes_on_the_results": {"notes": ["Without the coupling, neither edge is a threefold level that lies clear of the other bands, so no split-off energy is given."]}, "run_times": {"this_property": ["r²SCAN+SOC single point with band energies (10 atoms, 64 k-points, with a search for the band edges over many further k-points): 9 s on 16 vCPUs (AMD EPYC)."]}}